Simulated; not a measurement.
{"formula": "Mg5Ir", "space_group": "C2/m", "property": "Bader charges", "method": {"name": "r²SCAN, with Bader's analysis of the density", "program": "our DFT code", "known_error": "In our tests on over 100 crystals, our DFT code's and VASP's mean charges of an element differed by 0.01 e in the median, and by about 0.3 e at most, in perchlorates, where our DFT code's match a calculation with all the electrons."}, "notes": ["Sites are numbered by element in the order of the structure's list, and are given only where an element's atoms differ by 0.05 e or more.", "A Bader charge is not an oxidation state: in a salt it's usually smaller, and in an alloy it also counts how the atoms share the space.", "Our own script averages the atoms' charges, and gives any maximum of the density on a bond between two like atoms of a non-metal or metalloid to those atoms.", "Electrons between the atoms, as in an electride, count as an atom's unless the density has a maximum there.", "The values leave out spin–orbit coupling."], "values": {"mean_charges_e": {"Mg": 1.0, "Ir": -4.87}, "charges_of_unlike_sites_e": {"Mg1": -0.31, "Mg2": 1.28, "Mg3": 1.38}, "mean_basin_volumes_Å3": {"Mg": 12.0, "Ir": 54.5}, "electrons_outside_the_atoms_per_formula_unit": 0.16}, "structure": {"cell": {"a": 10.57, "b": 3.22, "c": 7.29, "beta": 110.69}, "sites": [["Mg", "2a", 0, 0, 0], ["Mg", "4i", 0.3393, 0, 0.2082], ["Mg", "4i", 0.356, 0, 0.6409], ["Ir", "2c", 0, 0, 0.5]], "relaxed_in": "r²SCAN", "starting_structure": "a calculated one from the Alexandria database"}, "ground_state": {"method": "r²SCAN", "program": "our DFT code", "energy_above_hull_meV_per_atom": 77, "magnetic_order": "none"}, "notes_on_the_results": {"notes": ["The density has maxima away from the nuclei, whose 0.16 electrons per formula unit belong to no atom."]}, "run_times": {"this_property": ["Our DFT code, r²SCAN single point with Bader charges (6 atoms, 800 k-points): 25 s on 4 vCPUs (AMD EPYC)."]}}